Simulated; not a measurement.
{"material": "amorphous SiO₂/largely crystalline HfO₂ with an oxide layer of 75% Li and 25% Na", "family": "dipole layers between amorphous silica and largely crystalline hafnia", "design": {"dopant": "Li", "codopant": "Na", "share": 25}, "added_cations_1e14_per_cm2": {"Li": 5.44, "Na": 1.81}, "method": "Learned potentials made this structure. NEP89 quenched the two films, and PET-MAD relaxed them, and then, with every mass set to 25 u, melted the middle of the stack at 5000 K, held it at 3200 K for 4.5 ps, cooled it to 1400 K in 9 ps and then to 100 K, and relaxed it. r²SCAN at 500 eV (PAW, Γ point, dipole correction) then relaxed it for up to 12 steps, towards 0.12 eV/Å. Atoms tagged 0 stayed where the potentials put them, and those tagged 2 moved as one body. The undoped stacks' and crystalline oxides' values were calculated beforehand in the DFT code, with the same PAW files. A threshold shift is the vacuum step of a blank, which is the same stack with a layer of HfO₂, less this stack's.", "check_against_measurements": "This method missed its check: for six elements, differences between mean shifts were 0.32 V off, where 0.25 was allowed and predicting no change gives 0.44. That supports a large change's direction, and not its size. The other quantities are unchecked. No measured shift was compared for Li. No measured shift was compared for Na.", "limits": "There is no silicon channel, gate metal or fixed charge, and the layer was put at the interface by hand. The potentials have no explicit long-range electrostatics. PET-MAD's energies favour large dipoles more than r²SCAN's do, so it probably exaggerates differences between layers. The slab's free faces can set its gap. The melt's height is fixed by an assumed volume for each oxide, which the added thickness mostly repeats.", "note": "This is one small glass. Its step scatters from glass to glass by 0.6 to 1.2 V, depending on the layer, so only the mean of many is a prediction. A state's shares are as the DFT code divides it among the atoms, and another division would give other shares.", "zero_of_the_shifts": "The blank only adds HfO₂ to HfO₂, which should shift nothing, yet its vacuum step lies 0.26 ± 0.05 V from that of the stack with no layer, for an unknown cause. So the zero of these shifts is unsure by about that much, and those from the blank were mostly more negative than the measured ones.", "threshold_shift_of_all_cells_V": {"mean": -1.028, "standard_error": 0.078, "cells": 127, "mean_from_the_stack_with_no_layer": -0.762}, "r2SCAN": {"vacuum_step_hafnia_less_silica_eV": 0.333, "slab_gap_eV": 3.776, "highest_filled_state_shares": {"O": 0.96, "Si": 0.0, "Hf": 0.04, "Li": 0.0, "Na": 0.0}, "lowest_empty_state_shares": {"O": 0.66, "Si": 0.24, "Hf": 0.01, "Li": 0.06, "Na": 0.03}, "threshold_shift_V": -2.013, "largest_force_left_eV_per_angstrom": 0.092, "dopants": {"Li": {"effective_coordination_number": 3.26, "oxygen_bond_angstrom": 1.951, "share_of_its_oxygens_on_Si": 0.65, "share_of_its_oxygens_on_Hf": 0.6}, "Na": {"effective_coordination_number": 2.9, "oxygen_bond_angstrom": 2.305, "share_of_its_oxygens_on_Si": 0.67, "share_of_its_oxygens_on_Hf": 0.67}}, "Si_O_Si_bridges": 43, "oxygens_on_one_Si": 10, "O_O_bonds": 0}, "structure_from_the_learned_potentials": {"cell_angstrom": [10.5, 10.5, 28.0], "elements": "O O Si O O Si O Si Si O O O Si O O O O O O O O O O Si O O O O O Si Si O Si Si O O O O Si O O O O Si Si O Si Si Si O O Si Si O Si O O O Si O O O Si O Si O O Si O O O Si O O Hf O O O Hf O Hf O O O O O O Hf O O Hf O O O O O Hf O Hf O Hf O Hf O Hf Hf O Hf Hf Hf O Hf O O Hf O O Hf O Hf O Hf O O O O O O O O Hf Hf O Hf O O O O Hf O Hf O O O O O Li Li O Li O Li Li Li Na Na", "tags": "101110010000011110111100011001100101111000100010100000101101001000011010121221211211122112111121122211222212222121212122112212211112111222211212111111111111", "positions_angstrom": [[7.158, 7.991, 12.008], [4.267, 9.809, 9.027], [2.28, 9.642, 12.491], [1.192, 10.432, 13.287], [3.736, 9.602, 13.253], [1.011, 0.326, 6.98], [6.202, 9.382, 7.107], [7.193, 0.728, 12.049], [4.406, 6.244, 7.449], [1.91, 1.123, 5.879], [3.037, 5.492, 7.84], [6.726, 3.792, 5.419], [10.164, 8.204, 6.867], [2.568, 8.047, 9.625], [8.002, 2.11, 11.856], [3.616, 7.58, 14.989], [9.147, 4.324, 11.003], [7.624, 4.59, 7.837], [2.47, 10.289, 10.948], [8.362, 7.942, 14.347], [4.221, 3.431, 11.559], [3.619, 2.19, 13.889], [8.337, 10.475, 8.098], [10.288, 6.881, 9.409], [7.386, 8.302, 9.146], [2.148, 3.923, 9.699], [7.698, 10.168, 10.867], [5.408, 3.419, 7.701], [9.9, 5.67, 8.403], [4.296, 8.98, 14.653], [7.249, 8.73, 13.49], [10.489, 1.35, 7.686], [3.357, 1.663, 6.405], [2.27, 7.101, 10.893], [8.288, 2.269, 6.766], [0.934, 6.285, 10.381], [3.352, 5.883, 11.101], [1.737, 4.152, 12.237], [7.92, 8.534, 10.65], [9.252, 4.658, 5.915], [2.946, 2.609, 7.686], [0.332, 9.541, 6.254], [5.908, 8.583, 14.368], [2.288, 4.052, 8.015], [7.985, 3.82, 6.447], [8.599, 2.178, 9.401], [8.186, 3.156, 10.62], [4.647, 9.438, 7.486], [2.726, 9.67, 9.49], [0.233, 6.815, 6.232], [1.908, 10.267, 8.204], [6.268, 4.406, 8.69], [8.918, 1.454, 8.004], [4.84, 5.424, 6.083], [2.924, 4.289, 11.13], [10.433, 8.205, 8.482], [1.973, 8.015, 12.173], [6.674, 3.868, 10.182], [7.622, 9.087, 7.761], [9.253, 7.54, 10.584], [4.16, 0.255, 6.633], [5.475, 5.844, 8.658], [1.51, 4.403, 13.873], [4.175, 7.852, 7.239], [10.364, 5.351, 6.871], [8.543, 8.26, 6.708], [1.026, 4.237, 7.014], [4.815, 2.534, 12.942], [0.292, 5.466, 14.106], [4.233, 2.712, 5.489], [5.657, 1.256, 12.257], [5.255, 3.833, 6.104], [5.836, 3.656, 13.592], [6.675, 0.679, 22.52], [7.395, 9.774, 18.514], [6.678, 4.179, 22.53], [1.424, 0.677, 22.521], [5.537, 0.426, 18.848], [2.72, 9.42, 22.152], [10.447, 0.916, 18.954], [6.738, 4.02, 15.555], [9.445, 2.427, 20.761], [6.266, 8.949, 17.13], [3.711, 5.873, 17.504], [2.91, 2.989, 17.453], [9.117, 7.679, 22.573], [6.723, 5.926, 20.569], [1.489, 1.577, 17.814], [8.422, 3.972, 14.533], [6.72, 9.429, 20.563], [9.533, 5.987, 18.253], [5.065, 7.764, 18.976], [10.36, 2.582, 16.943], [4.173, 9.952, 15.932], [6.724, 2.436, 20.567], [1.077, 0.182, 16.517], [9.985, 4.226, 15.756], [1.472, 5.923, 20.569], [2.722, 2.423, 22.154], [6.676, 7.68, 22.522], [4.186, 9.417, 17.878], [7.608, 6.766, 18.229], [7.972, 9.426, 22.147], [4.192, 9.422, 20.761], [0.058, 0.677, 21.047], [7.972, 2.425, 22.151], [0.807, 5.393, 17.08], [7.972, 5.926, 22.154], [2.721, 5.921, 22.156], [0.057, 7.676, 21.048], [3.865, 7.673, 22.579], [4.639, 2.3, 18.143], [3.87, 4.172, 22.581], [8.147, 3.867, 17.155], [5.306, 7.674, 21.051], [10.481, 7.588, 18.888], [4.194, 5.924, 20.768], [9.033, 2.496, 18.457], [1.424, 7.673, 22.524], [0.061, 4.176, 21.051], [8.879, 8.976, 17.193], [2.414, 6.5, 16.124], [9.117, 0.674, 22.572], [9.444, 9.427, 20.755], [5.477, 2.723, 16.414], [3.865, 0.668, 22.574], [1.474, 2.433, 20.567], [6.235, 5.873, 16.206], [10.045, 4.216, 19.057], [2.515, 8.328, 17.71], [5.57, 5.975, 18.232], [5.311, 4.176, 21.055], [5.31, 4.085, 18.93], [0.603, 8.926, 17.355], [3.184, 0.629, 18.389], [4.197, 2.426, 20.767], [1.47, 9.424, 20.565], [9.12, 4.174, 22.575], [5.306, 0.674, 21.049], [9.1, 6.192, 16.221], [7.596, 7.581, 16.292], [1.428, 4.176, 22.529], [0.842, 7.858, 15.797], [9.445, 5.926, 20.765], [7.626, 10.331, 13.363], [2.764, 4.946, 14.738], [1.989, 1.419, 14.119], [5.769, 4.606, 11.84], [7.854, 1.034, 17.958], [3.557, 3.282, 15.53], [0.884, 3.082, 14.582], [0.393, 4.349, 10.728], [10.108, 7.121, 14.743], [2.247, 5.395, 18.759], [8.916, 5.549, 12.813], [10.03, 0.405, 14.688]]}, "structure_after_r2SCAN": {"cell_angstrom": [10.5, 10.5, 28.0], "elements": "O O Si O O Si O Si Si O O O Si O O O O O O O O O O Si O O O O O Si Si O Si Si O O O O Si O O O O Si Si O Si Si Si O O Si Si O Si O O O Si O O O Si O Si O O Si O O O Si O O Hf O O O Hf O Hf O O O O O O Hf O O Hf O O O O O Hf O Hf O Hf O Hf O Hf Hf O Hf Hf Hf O Hf O O Hf O O Hf O Hf O Hf O O O O O O O O Hf Hf O Hf O O O O Hf O Hf O O O O O Li Li O Li O Li Li Li Na Na", "tags": "101110010000011110111100011001100101111000100010100000101101001000011010121221211211122112111121122211222212222121212122112212211112111222211212111111111111", "positions_angstrom": [[7.045, 7.935, 11.88], [4.267, 9.809, 9.027], [2.198, 9.509, 12.436], [1.052, 10.243, 13.198], [3.651, 9.468, 13.182], [1.011, 0.326, 6.98], [6.202, 9.382, 7.107], [7.167, 0.627, 11.995], [4.406, 6.244, 7.449], [1.91, 1.123, 5.879], [3.037, 5.492, 7.84], [6.726, 3.792, 5.419], [10.164, 8.204, 6.867], [2.614, 7.983, 9.579], [7.937, 2.035, 11.838], [3.48, 7.333, 14.805], [9.079, 4.296, 11.001], [7.624, 4.59, 7.837], [2.406, 10.206, 10.92], [8.244, 7.73, 14.177], [4.156, 3.273, 11.372], [3.495, 1.951, 13.627], [8.337, 10.475, 8.098], [10.288, 6.881, 9.409], [7.386, 8.302, 9.146], [2.071, 3.882, 9.634], [7.823, 10.12, 10.854], [5.408, 3.419, 7.701], [9.9, 5.67, 8.403], [4.176, 8.741, 14.543], [7.13, 8.589, 13.397], [10.489, 1.35, 7.686], [3.357, 1.663, 6.405], [2.292, 7.009, 10.83], [8.288, 2.269, 6.766], [0.943, 6.234, 10.317], [3.345, 5.763, 11.042], [1.662, 3.997, 12.088], [7.936, 8.494, 10.636], [9.252, 4.658, 5.915], [2.946, 2.609, 7.686], [0.332, 9.541, 6.254], [5.779, 8.352, 14.22], [2.288, 4.052, 8.015], [7.985, 3.82, 6.447], [8.599, 2.178, 9.401], [8.133, 3.112, 10.636], [4.647, 9.438, 7.486], [2.722, 9.618, 9.473], [0.233, 6.815, 6.232], [1.908, 10.267, 8.204], [6.268, 4.406, 8.69], [8.918, 1.454, 8.004], [4.84, 5.424, 6.083], [2.873, 4.178, 11.045], [10.433, 8.205, 8.482], [1.942, 7.891, 12.102], [6.635, 3.834, 10.169], [7.622, 9.087, 7.761], [9.267, 7.511, 10.58], [4.16, 0.255, 6.633], [5.475, 5.844, 8.658], [1.41, 4.173, 13.713], [4.175, 7.852, 7.239], [10.364, 5.351, 6.871], [8.543, 8.26, 6.708], [1.026, 4.237, 7.014], [4.714, 2.324, 12.728], [0.175, 5.202, 13.938], [4.233, 2.712, 5.489], [5.601, 1.084, 12.039], [5.255, 3.833, 6.104], [5.712, 3.438, 13.4], [6.464, 0.219, 22.223], [7.254, 9.426, 18.271], [6.467, 3.718, 22.233], [1.213, 0.217, 22.224], [5.37, 0.013, 18.594], [2.508, 8.959, 21.855], [10.221, 0.428, 18.648], [6.634, 3.674, 15.348], [9.234, 1.966, 20.464], [6.117, 8.546, 16.949], [3.556, 5.461, 17.256], [2.784, 2.562, 17.146], [8.906, 7.218, 22.276], [6.512, 5.465, 20.271], [1.356, 1.202, 17.628], [8.303, 3.629, 14.302], [6.509, 8.968, 20.266], [9.37, 5.548, 18.005], [4.877, 7.31, 18.704], [10.187, 2.13, 16.635], [4.053, 9.672, 15.846], [6.513, 1.975, 20.269], [1.018, -0.197, 16.333], [9.867, 3.856, 15.524], [1.261, 5.463, 20.271], [2.511, 1.962, 21.857], [6.465, 7.22, 22.225], [4.019, 9.007, 17.744], [7.463, 6.359, 17.992], [7.76, 8.965, 21.85], [3.981, 8.961, 20.464], [-0.153, 0.216, 20.75], [7.761, 1.964, 21.854], [0.663, 5.017, 16.837], [7.761, 5.465, 21.856], [2.51, 5.46, 21.859], [-0.154, 7.215, 20.75], [3.654, 7.212, 22.282], [4.507, 1.869, 17.838], [3.659, 3.711, 22.283], [8.021, 3.526, 16.934], [5.095, 7.213, 20.754], [10.298, 7.149, 18.627], [3.983, 5.463, 20.471], [8.872, 2.058, 18.16], [1.213, 7.212, 22.226], [-0.15, 3.716, 20.754], [8.731, 8.625, 17.0], [2.265, 6.239, 15.947], [8.905, 0.213, 22.275], [9.232, 8.967, 20.458], [5.363, 2.355, 16.132], [3.653, 0.207, 22.277], [1.263, 1.972, 20.27], [6.086, 5.515, 15.957], [9.918, 3.751, 18.756], [2.356, 7.902, 17.509], [5.412, 5.541, 17.98], [5.1, 3.715, 20.758], [5.131, 3.636, 18.634], [0.44, 8.597, 17.223], [2.997, 0.233, 18.244], [3.986, 1.965, 20.47], [1.259, 8.964, 20.268], [8.909, 3.714, 22.277], [5.095, 0.213, 20.752], [8.937, 5.825, 15.958], [7.455, 7.215, 16.1], [1.216, 3.715, 22.232], [0.664, 7.562, 15.647], [9.233, 5.466, 20.467], [7.49, 10.202, 13.326], [2.678, 4.702, 14.539], [1.86, 1.221, 13.995], [5.598, 4.534, 11.828], [7.611, 0.69, 17.614], [3.46, 3.022, 15.309], [0.801, 2.816, 14.355], [0.32, 4.301, 10.704], [9.964, 6.824, 14.607], [2.071, 4.946, 18.476], [8.725, 5.44, 12.816], [9.928, 0.142, 14.664]]}, "run_times": ["melt and quench of 2 cells with the learned potential PET-MAD, 64 runs (156 atoms): 2,222 to 4,991 s each on 4 vCPUs (AMD EPYC, Intel Xeon).", "r²SCAN relaxation, 127 runs (156 atoms): 95 to 758 s each on 16 vCPUs (AMD EPYC, Intel Xeon).", "HSE06 single point, 4 runs (156 atoms): 324 to 595 s each on 16 vCPUs (AMD EPYC, Intel Xeon)."]}